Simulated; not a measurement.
{"formula": "Na5P3O10", "space_group": "C2/c", "property": "Seebeck coefficient against doping and temperature", "of": {"carriers": "electrons"}, "method": {"name": "Boltzmann equation at a constant relaxation time, on r²SCAN's bands with spin–orbit coupling", "program": "The DFT code and BoltzTraP2 26.3.1", "known_error": "In our only tests with gaps over 1 eV in r²SCAN, on three oxides and TiCoSb, whose gaps reach 2.2 eV, it fell short of all 14 measured coefficients, typically by a third. Our checks add no k-points between the lines that a note describes, so a value can occasionally be off by several times what they show, above all where many bands cross near an edge, as in a supercell."}, "notes": ["Each mass is that of one parabolic band with as many electrons and the same conductivity or Seebeck coefficient.", "The values without an axis are for grains of all orientations side by side. In so low a symmetry the axes are the conductivity's principal ones, which are found anew at each doping and temperature.", "While one sign of carrier conducts, the coefficient depends on how the relaxation time changes with energy, and not on its length. The second set of values has scattering in proportion to the density of states, which in doped crystals missed measurements by more, nearly always falling short, and sometimes had the wrong sign.", "The highest power factor is sought among the dopings of 10¹⁷ to 10²¹ per cm³ that give the coefficient the carriers' own sign, and leave the Fermi level within 0.5 eV of the gap.", "Doping only moves the Fermi level in the static crystal's bands, which is crude at 10²¹ per cm³. Phonon drag and polarons are left out, and whether the crystal can be so doped or so heated isn't calculated.", "The remaining notes are on the crystal's structure and ground state.", "The gap in r²SCAN is typically 20 to 30% too narrow, by our tests."], "caution": "Some of these results are doubtful; see the notes after them.", "structure": {"cell": {"a": 15.918, "b": 5.201, "c": 11.186, "beta": 92.75}, "sites": [["Na", "4c", 0.25, 0.25, 0], ["Na", "8f", 0.038, 0.2395, 0.9603], ["Na", "8f", 0.1586, 0.2334, 0.7084], ["P", "4e", 0, 0.1977, 0.25], ["P", "8f", 0.1468, 0.3034, 0.4015], ["O", "8f", 0.0393, 0.0483, 0.1525], ["O", "8f", 0.0664, 0.399, 0.3071], ["O", "8f", 0.1186, 0.4094, 0.5197], ["O", "8f", 0.1501, 0.0135, 0.3931], ["O", "8f", 0.22, 0.447, 0.3525]], "relaxed_in": "r²SCAN", "starting_structure": "a measured one from the Crystallography Open Database"}, "values": {"net_doping_per_cm3": [1e+18, 1e+19, 1e+20, 1e+21], "seebeck_coefficient_microvolt_per_K": {"300 K": [-408, -217, -70, null], "600 K": [-498, -302, -127, null], "900 K": [-551, -354, -169, null]}, "seebeck_coefficient_with_scattering_by_density_of_states_microvolt_per_K": {"300 K": [-364, -177, -47, null], "600 K": [-452, -258, -92, null], "900 K": [-503, -307, -128, null]}, "seebeck_coefficient_by_axis_microvolt_per_K": {"best conducting": {"300 K": [-408, -217, -70, null], "600 K": [-498, -302, -127, null], "900 K": [-551, -354, -169, null]}, "second": {"300 K": [-408, -217, -70, null], "600 K": [-498, -302, -127, null], "900 K": [-551, -354, -170, null]}, "third": {"300 K": [-408, -217, -70, null], "600 K": [-498, -302, -127, null], "900 K": [-551, -354, -169, null]}}, "conductivity_over_relaxation_time_1e18_per_ohm_m_s": {"300 K": [0.054, 0.54, 5.2, null], "600 K": [0.053, 0.53, 5.2, null], "900 K": [0.052, 0.52, 5.1, null]}, "conductivity_over_relaxation_time_by_axis_1e18_per_ohm_m_s": {"best conducting": {"300 K": [0.058, 0.57, 5.6, null], "600 K": [0.056, 0.56, 5.5, null], "900 K": [0.055, 0.55, 5.4, null]}, "second": {"300 K": [0.052, 0.52, 5.1, null], "600 K": [0.051, 0.51, 5.0, null], "900 K": [0.05, 0.5, 4.9, null]}, "third": {"300 K": [0.052, 0.52, 5.1, null], "600 K": [0.051, 0.51, 5.0, null], "900 K": [0.05, 0.5, 4.9, null]}}, "fermi_level_above_the_conduction_band_bottom_eV": {"300 K": [-0.06, 0.01, 0.15, null], "600 K": [-0.17, -0.04, 0.13, null], "900 K": [-0.3, -0.12, 0.11, null]}, "conductivity_mass_in_electron_masses": {"300 K": [0.52, 0.52, 0.54, null], "600 K": [0.53, 0.53, 0.54, null], "900 K": [0.54, 0.54, 0.55, null]}, "seebeck_mass_in_electron_masses": {"300 K": [0.51, 0.51, 0.52, null], "600 K": [0.52, 0.52, 0.52, null], "900 K": [0.52, 0.52, 0.52, null]}, "highest_power_factor_over_relaxation_time_1e10_W_per_m_K2_s": {"300 K": 3.0, "600 K": 8.4, "900 K": 15}, "doping_at_that_power_factor_per_cm3": {"300 K": 3e+19, "600 K": 9e+19, "900 K": 2e+20}, "seebeck_coefficient_at_that_power_factor_microvolt_per_K": {"300 K": -133, "600 K": -134, "900 K": -135}, "gap_of_these_bands_eV": 5.46}, "ground_state": {"method": "r²SCAN", "program": "dft", "energy_above_hull_meV_per_atom": 0, "magnetic_order": "none"}, "notes_on_the_results": {"notes": ["The bands have a gap of 5.46 eV, against a gap of 5.46 eV without spin–orbit coupling.", "Within 0.3 eV of their bottom, the conduction bands have minima at Γ (one valley).", "The sums count the calculated bands' states within 1.2 eV of the band edges, with BoltzTraP2's limit on the Fermi function's argument (fd._FD_XMAX) set to 60. For the second set, our script finds the mean squared velocity at each energy in bins of 0.005 meV, on up to eight randomly shifted k-meshes.", "BoltzTraP2 interpolated the bands from 787 k-points that symmetry leaves distinct, and misses further points near the edges by about 1 meV. The crystal's lattice planes lie up to 11.2 Å apart, so each k-point near a band edge was put on a line of 16 across the zone, at right angles to those planes. As a check, the sums were repeated with lines of half as many, and with a Fourier series that is smoother from one line to the next, each time with other random shifts. That changes the given tables of Seebeck coefficients and conductivities by 3% or less, with a coefficient's size taken as at least 86 μV/K and at most 500.", "A null Seebeck coefficient at one doping is where the Fermi level would lie over 0.5 eV beyond the gap, which wasn't calculated.", "The remaining notes are on the crystal's structure and ground state.", "Another structure of this formula, a measured one (COD 2310801) in space group C2/c too but with its atoms arranged differently, lies 7 meV per atom above the crystal."]}, "run_times": {"this_property": ["r²SCAN+SOC single point with band energies, 3 runs (36 atoms, 24 k-points): from 33 s (bands at 5 k-points) to 1.9 min (bands at 72 k-points) on 16 vCPUs (Intel Xeon), summing to 4.3 min.", "r²SCAN+SOC single point with band energies, 5 runs (36 atoms, 24 k-points): from 2.1 min to 5.3 min (both of those: bands at 145 k-points) on 16 vCPUs (Intel Xeon), summing to 17 min.", "BoltzTraP2, band interpolation and Boltzmann transport, 3 runs (36 atoms, 18 bands): from 18 s to 25 s (both of those: 787 irreducible k-points) on 4 vCPUs (AMD EPYC), summing to 64 s.", "BoltzTraP2, band interpolation and search for valleys (36 atoms, 18 bands, 67 irreducible k-points): 1 s on 4 vCPUs (AMD EPYC).", "Together these used 5.9 vCPU-hours."]}}